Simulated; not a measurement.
{"formula": "Fe2Pd9Sb", "space_group": "P4/mmm", "property": "electric field gradients and quadrupole couplings", "method": {"name": "r²SCAN", "program": "our DFT code", "known_error": "In our tests on 74 crystals, none a known magnet or with a U, 83 quadrupole couplings lay typically 10% from the measured ones, but small ones can be far off, and in four salts with nearly degenerate d orbitals Fe's Mössbauer splittings were mostly 1.6 to 3 times too large."}, "notes": ["The gradients are for atoms at rest. Vzz is the tensor's principal value of largest size. A coupling is the size of eQVzz/h, for the isotope's tabulated quadrupole moment Q (Stone, IAEA, INDC(NDS)-0833, 2021). A site's number counts its element's sites in the structure's order.", "Spin–orbit coupling is left out, which can move the gradients at and beside Sb. In our tests it moved some heavy elements' by next to nothing, and Bi's in Bi₂Se₃ by over half.", "The gradients are those of the magnetic state, whose order, uneven filling of the orbitals or slight distortion can give a site a gradient or an asymmetry that the structure's symmetry forbids. Where it makes a site's atoms differ, the largest is given. An NQR line leaves out the hyperfine field of that order, which would split it.", "The remaining notes are on the crystal's structure and ground state.", "r²SCAN puts the magnetic metals Cr, Fe and Co too low in energy beside many of their compounds, so one that has been made can seem unstable, most of all where that element is among its competing phases.", "r²SCAN can give a metal moments that are too large, or that the real one lacks, and can choose the wrong order."], "caution": "Some of these results are doubtful; see the notes after them.", "values": {"sites": {"Fe": {"Vzz_1e21_V_per_m2": -0.07, "asymmetry": 0.0}, "Pd1": {"Vzz_1e21_V_per_m2": -9.12, "asymmetry": 0.0, "isotope": "105Pd", "quadrupole_coupling_size_MHz": 146, "highest_NQR_line_MHz": 43.7}, "Pd2": {"Vzz_1e21_V_per_m2": -2.9, "asymmetry": 0.09, "isotope": "105Pd", "quadrupole_coupling_size_MHz": 46.3, "highest_NQR_line_MHz": 13.9}, "Pd3": {"Vzz_1e21_V_per_m2": -3.53, "asymmetry": 0.0, "isotope": "105Pd", "quadrupole_coupling_size_MHz": 56.3, "highest_NQR_line_MHz": 16.9}, "Pd4": {"Vzz_1e21_V_per_m2": -6.71, "asymmetry": 0.12, "isotope": "105Pd", "quadrupole_coupling_size_MHz": 107, "highest_NQR_line_MHz": 32.0}, "Sb": {"Vzz_1e21_V_per_m2": 1.69, "asymmetry": 0.0, "Vzz_axis": "along c", "isotope": "121Sb", "quadrupole_coupling_size_MHz": 22.2, "highest_NQR_line_MHz": 6.66}}}, "structure": {"cell": {"a": 3.924, "c": 11.705}, "sites": [["Fe", "2g", 0, 0, 0.34], ["Pd", "1c", 0.5, 0.5, 0], ["Pd", "2e", 0, 0.5, 0.5], ["Pd", "2h", 0.5, 0.5, 0.3378], ["Pd", "4i", 0, 0.5, 0.1765], ["Sb", "1a", 0, 0, 0]], "relaxed_in": "r²SCAN", "starting_structure": "a calculated one from the Alexandria database"}, "ground_state": {"method": "r²SCAN", "program": "our DFT code", "energy_above_hull_meV_per_atom": 26, "magnetic_order": "antiferromagnetic"}, "notes_on_the_results": {"notes": ["By Löwdin's projections, Sb's p orbital along the axis of Vzz holds 1.06 electrons, and the two across it 1.05 each on average. These counts move charge from anions to cations, so they compare only between sites with like neighbours, and to about 0.03 electron. In our tests an imbalance of under 0.2 electron followed the gradient poorly.", "The gradient at Pd1, Pd2, Pd3 and Pd4 is what is left of large parts that cancel. In our repeats of gradients over 0.3 × 10²¹ V/m² that passed our other checks, our DFT code's and VASP's sizes differed by over a quarter at 3 of 36 sites of Pd and 12 of 55 of Pt.", "At Fe, Pd1, Pd2, Pd3 and Pd4, a coarser mesh of k-points may change the gradient by up to a quarter, or by 0.04 × 10²¹ V/m² where it is small."]}, "run_times": {"this_property": ["Our DFT code, r²SCAN single point with electric field gradients, 2 runs (24 atoms, spin-polarised): 43 s (324 k-points) and 82 s (512 k-points) on 16 vCPUs (AMD EPYC).", "Our DFT code, r²SCAN single point (24 atoms, 324 k-points, spin-polarised): 73 s on 16 vCPUs (AMD EPYC).", "Together these used 53 vCPU-minutes."]}}